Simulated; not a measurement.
{"formula": "NbPd8Cu2", "space_group": "C2/m", "property": "plasma frequency and Fermi velocity", "method": {"name": "r²SCAN", "program": "The DFT code and BoltzTraP2 26.3.1", "known_error": "In our tests on 28 metals, its plasma frequencies missed the measured ones by 13% in the median and were mostly too high, most of all in the magnets Fe and FeSn, at 1.7 and 2.6 times the measured."}, "notes": ["BoltzTraP2 interpolated the bands from 2799 irreducible k-points. The sums over the Fermi surface are at 300 K, without spin–orbit coupling. The plasma frequency is Drude's, unscreened. All electrons are taken to have one mean free path λ, which isn't calculated. Correlations that make electrons heavier are left out."], "values": {"plasma_frequency_eV": 3.18, "rms_fermi_velocity_1e5_m_per_s": 3.77, "resistivity_times_mean_free_path_1e-16_ohm_m2": 20.7, "lowest_plasma_frequency_eV": 2.8, "highest_plasma_frequency_eV": 3.7, "resistivity_times_mean_free_path_along_best_axis_1e-16_ohm_m2": 17.1, "resistivity_times_mean_free_path_along_worst_axis_1e-16_ohm_m2": 23.6}, "structure": {"cell": {"a": 13.775, "b": 3.959, "c": 6.103, "beta": 106.23}, "sites": [["Nb", "2a", 0, 0, 0], ["Pd", "4i", 0.0964, 0, 0.4549], ["Pd", "4i", 0.1814, 0, 0.9186], ["Pd", "4i", 0.3609, 0, 0.8107], ["Pd", "4i", 0.4545, 0, 0.2701], ["Cu", "4i", 0.274, 0, 0.3643]], "relaxed_in": "r²SCAN", "starting_structure": "a calculated one from the Alexandria database"}, "ground_state": {"method": "r²SCAN", "program": "dft", "energy_above_hull_meV_per_atom": 21, "magnetic_order": "none"}, "notes_on_the_results": {"notes": ["The plasma frequency is 3.70 eV at 15° from the normal to the bc plane, 2.97 at 15° from c and 2.80 along b, with a root mean square of 3.18. On their own k-mesh, these sums have 0.40 states per eV and atom at the Fermi level.", "The resistivity times λ is 17.1 × 10⁻¹⁶ Ω m² at 19° from the normal to the bc plane, 22.8 at 19° from c and 23.6 along b, with a harmonic mean of 20.7."]}, "run_times": {"this_property": ["r²SCAN single point with band energies, 11 runs (11 atoms, 336 k-points): from 12 s (bands at 384 k-points) to 59 s (bands at 320 k-points) on 16 vCPUs, summing to 6.6 min.", "BoltzTraP2, band interpolation and Boltzmann transport, 4 runs (11 atoms): from 3 s (6 bands, 128 irreducible k-points) to 50 s (7 bands, 2,799 irreducible k-points) on 4 vCPUs (AMD EPYC), summing to 64 s.", "Together these used 1.8 vCPU-hours."]}}